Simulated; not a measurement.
{"fragment": "Mo(PF3)6", "formula": "MoP6F18", "face": "tetragonal MoSi₂(112)", "about": "Part of a network of reactions for the thermal atomic layer deposition of MoSi2 on itself. The slab was cut from the crystal at rev-vdW-DF2's lattice (a = 3.215, c = 7.867 Å), and is 8.3 Å thick, with its lowest 57% of atoms held and Si outermost. In rev-vdW-DF2 it had the lowest surface energy of 19 endings of 9 low-index faces that aren't polar, each in its smallest cell, at chemical potentials midway between those of the film's equilibria with its two neighbouring solids. In rev-vdW-DF2's tests of this slab with Cl, CO and an adatom, a finer k-mesh than the energies' moved an energy of adsorption by up to 0.02 eV (1.8%), a wider cell (where the site was the same) by 0.03 eV (2.3%), and more held layers by 0.09 eV (7.4%), where the percentages are of those energies' mean size. Its outer atoms shift off their symmetric places, in patterns that lie within 0.02 eV a cell of one another. The film is taken to be this form of the crystal, though it may grow in another, or be amorphous.", "method": "Plane-wave PAW DFT. rev-vdW-DF2 made the structures and vibrations, from starts that learned potentials proposed, and r²SCAN+rVV10, optB88-vdW and RPBE are single points on those structures. optB88-vdW is close kin to rev-vdW-DF2, so their agreement shows little, and RPBE has no dispersion, so it binds large fragments too weakly. A star marks what is adsorbed. Each fragment is alone in its cell on a clean face, where a film that grows is crowded and rough. Energies are electronic, with no zero-point energy unless they say so. The slab is Mo32Si80, with its lowest 64 atoms held, in a cell of 1.65 nm² by 30 Å, with a dipole correction. Its k-mesh is 2×2 shifted for structures and 2×2 shifted for energies, which are extrapolated from a Gaussian smearing of 0.2 eV. Each energy had a search for lower electronic states. rev-vdW-DF2's also tested for a magnet, and the other methods have spin only where it found one. Free molecules and solids were relaxed in rev-vdW-DF2 too, in cells and meshes of their own, and each method has one cutoff for them and the slab. Atoms count as bonded within 1.22 times the sum of their covalent radii plus 0.1 Å, and hollows of different stacking aren't told apart. Wavenumbers are with the slab held still, so by the reduced mass the stretch of a bond to one of its atoms is too low, by up to about half where that atom is much the lighter.", "search": "The learned potential PET-MAD relaxed 112 starts, which were made by bringing the free molecule down onto the face, so a form that lies behind a barrier isn't among them. It then tried 96 changes to the lowest. Another learned potential relaxed 144 more starts. DFT relaxed 4 of the proposed structures. Its metal stayed off the slab. ", "known_errors": ["Against 9 binding energies of H, O and small molecules on Ru, Rh and Ir, derived from measurements, the mean absolute error was 0.33 eV (29% of the mean size) in rev-vdW-DF2, 0.49 (43%) in r²SCAN+rVV10, 0.33 (29%) in optB88-vdW and 0.29 (25%) in RPBE. In rev-vdW-DF2, all of them were too strong. RPBE's error is mostly that of NH₃ and two alkanes, which it binds too weakly or not at all. In rev-vdW-DF2, 7 differences between them of over 0.2 eV (0.61 on average) were 25% off, and 100% had the right sign. So rev-vdW-DF2 missed our pass mark (0.2 eV and 25%, with differences under 50% off and 85% right in sign). Trends between faces are barely tested. No measured case had a halogen, a precursor or a large ligand, or was on Mo or a compound.", "In all 26 whole reactions that were checked against tabulated enthalpies (of metal halides, carbonyls and RuO₄), all four methods put the way from the gaseous precursor to the film too far uphill, by a mean 1.6 to 1.9 eV a molecule (47% to 57% of the mean size). Their spread doesn't show this error, and how it's shared among the steps is unknown.", "A random 75 early fragments were searched again, about three times as hard and from another seed. In rev-vdW-DF2 that found a state over 0.1 eV lower (3% of a mean formation energy) in 6 of them, by at most 0.8 eV. The larger ones among them had had about 50 to 65 starts on PET-MAD, where later ones have 112."], "adsorption_energy_eV": {"reaction": "Mo(PF3)6(g) → Mo(PF3)6*", "rev-vdW-DF2": -0.51, "r²SCAN+rVV10": -0.64, "optB88-vdW": -0.73, "RPBE": 0.34, "range": "1.07 eV, 193% of their mean size (0.22 eV without RPBE)", "signs": "differ, but only by RPBE's"}, "formation_energy_eV": {"reaction": "Mo(solid) + 18 HF(g) + 6 PH3(g) → Mo(PF3)6* + 18 H2(g)", "rev-vdW-DF2": -11.97, "r²SCAN+rVV10": -13.39, "optB88-vdW": -13.13, "RPBE": -7.6, "range": "5.79 eV, 50% of their mean size (1.42 eV without RPBE)", "signs": "agree"}, "desorption": {"about": "Whole, by detailed balance with an ideal gas, assuming that every collision sticks with no barrier, on 15 sites a nm². It may react sooner. The adsorbate's atoms vibrate harmonically on a rigid slab, with imaginary modes and those under 50 cm⁻¹ raised to that, which understates the entropy of what is loosely bound.", "°C": [200, 300, 400], "rev-vdW-DF2_zero_point_change_on_adsorbing_eV": 0.02, "free_energy_of_adsorption_at_10_Pa_eV": {"r²SCAN+rVV10": [0.76, 1.03, 1.3], "optB88-vdW": [0.66, 0.94, 1.21]}, "log10_rate_constant_per_s": {"r²SCAN+rVV10": [11.6, 12.5, 13.2], "optB88-vdW": [10.6, 11.7, 12.5], "range": [1.0, 0.8, 0.7]}, "unbound_at_this_structure_or_too_weakly_bound_for_a_rate_in": ["rev-vdW-DF2", "RPBE"]}, "in_rev-vdW-DF2": {"bonded": "no bond to the slab", "bonds_to_the_slab_Å": "none, and the nearest contact is 3.44 Å", "own_bonds_Å": {"Mo1–P3": 2.36, "F2–P3": 1.58, "P3–F4": 1.58, "P3–F5": 1.58, "Mo1–P7": 2.38, "F6–P7": 1.58, "P7–F8": 1.58, "P7–F9": 1.58, "Mo1–P11": 2.37, "F10–P11": 1.58, "P11–F12": 1.58, "P11–F13": 1.57, "Mo1–P15": 2.37, "F14–P15": 1.58, "P15–F16": 1.58, "P15–F17": 1.58, "Mo1–P19": 2.37, "F18–P19": 1.58, "P19–F20": 1.58, "P19–F21": 1.58, "Mo1–P23": 2.37, "F22–P23": 1.58, "P23–F24": 1.58, "P23–F25": 1.57}, "bader_charge_e": -0.11, "bader_charges_e": {"Mo1": 0.62, "F2": -0.79, "P3": 2.26, "F4": -0.79, "F5": -0.79, "F6": -0.8, "P7": 2.26, "F8": -0.79, "F9": -0.8, "F10": -0.79, "P11": 2.26, "F12": -0.79, "F13": -0.79, "F14": -0.8, "P15": 2.26, "F16": -0.79, "F17": -0.81, "F18": -0.8, "P19": 2.26, "F20": -0.81, "F21": -0.79, "F22": -0.79, "P23": 2.26, "F24": -0.79, "F25": -0.79}, "work_function_eV": {"clean": 4.59, "with_it": 4.59}, "largest_move_of_a_slab_atom_Å": 0.4, "wavenumbers_cm-1": "2i 5 11 19 20 21 23 29 31 37 41 42 53 58 59 71 78 81 85 86 89 168 169 170 192 193 196 197 197 199 203 203 206 210 214 214 314 316 317 341 342 346 356 357 360 360 360 364 404 404 406 467 467 477 480 480 507 789 789 792 802 803 810 812 814 821 821 825 837 843 845 851 852 864 910", "poses_and_their_eV_above_it_on_the_structures_mesh": [["no bond to the slab", 0.0], ["no bond to the slab", 0.02]], "structure_Å": "Mo1 0.00 0.00 5.09; F2 -1.21 -2.99 6.28; P3 -1.36 -1.42 6.40; F4 -1.27 -1.32 7.97; F5 -2.93 -1.35 6.27; F6 0.86 2.62 3.00; P7 1.44 1.51 3.95; F8 2.33 2.45 4.86; F9 2.59 0.98 3.01; F10 -1.98 1.72 7.30; P11 -0.65 1.82 6.45; F12 -0.97 3.20 5.74; F13 0.29 2.38 7.58; F14 -2.65 -0.68 3.00; P15 -1.88 0.49 3.73; F16 -3.13 1.17 4.41; F17 -1.76 1.47 2.50; F18 -0.54 -2.67 2.99; P19 0.59 -1.86 3.74; F20 1.59 -1.70 2.53; F21 1.30 -3.09 4.43; F22 3.24 -0.84 5.74; P23 1.85 -0.56 6.45; F24 1.80 -1.87 7.33; F25 2.38 0.42 7.57"}, "run_times": ["a search for a fragment's poses with the learned potential PET-MAD (137 atoms): 2,255 s on 16 vCPUs (AMD EPYC).", "relaxations with a learned potential, and not DFT (137 atoms): 35 s on one shared H100.", "rev-vdW-DF2 relaxation of a slab, 5 runs (112 to 137 atoms): 64 to 598 s each on 16 vCPUs (AMD EPYC).", "rev-vdW-DF2 single point on a slab, with a search for lower electronic states, 3 runs (112 to 137 atoms): 45 to 338 s each on 16 vCPUs (AMD EPYC).", "r²SCAN+rVV10 single point on a slab, with a search for lower electronic states, 2 runs (112 to 137 atoms): 149 to 238 s each on 16 vCPUs (AMD EPYC).", "optB88-vdW single point on a slab, with a search for lower electronic states, 2 runs (112 to 137 atoms): 51 to 67 s each on 16 vCPUs (AMD EPYC).", "RPBE single point on a slab, with a search for lower electronic states, 2 runs (112 to 137 atoms): 47 to 75 s each on 16 vCPUs (AMD EPYC).", "rev-vdW-DF2 force constants of an adsorbate by finite differences in the DFT code, 5 runs (137 atoms): 937 to 1,130 s each on 16 vCPUs (AMD EPYC)."]}